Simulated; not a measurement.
{"formula": "TiNb2O7", "space_group": "Cm", "property": "orbital make-up of the electronic states", "method": {"name": "r²SCAN, with Löwdin's projections of the states", "program": "our DFT code", "known_error": "In our tests on 61 crystals, our DFT code and VASP agreed within 0.05 eV on a centre and 1 point on a share nine times in ten, but another choice of orbitals often changes a share by 10 to 60% of itself, and typically moves a centre by 0.1 eV, or by 0.3 for an early metal's d and 0.7 for a metal's p."}, "notes": ["Our DFT code projects the states on free atoms' orbitals, made orthogonal by Löwdin's method, and our own script averages over energy, so counts and shares are approximate.", "A shell's centre is the mean energy of the middle 80% of its filled states, over all its element's atoms, and its marks are the means around their 10% and 90% points. Its count includes its share of the bonds, so a formally empty shell has one too.", "What a shell has below the lowest energy that is counted, as in the 2s bands of N, O and F, is left out, so its count can be short.", "Energies are from the valence-band top, and states are counted down to −12 eV. A shell may have gaps between its marks, so its centre is a mean and needn't be a level. Weight in a distant band can pull a mark far out, and the centre too.", "The shares of the highest filled and the lowest empty state are means over any states that are degenerate with them. Those within 0.3 eV can differ, since a flatter band nearby can outweigh that state.", "The rest of the states lies in shells that aren't named, such as most elements' outer s, or in no orbital, as between the atoms. Most metals' empty p shells aren't projected on, so their neighbours' counts and shares take in part of that weight.", "The remaining notes are on the crystal's structure and ground state.", "The gap in r²SCAN is typically 20 to 30% too narrow, by our tests."], "structure": {"cell": {"a": 20.558, "b": 3.809, "c": 11.908, "beta": 120.61}, "sites": [["Ti", "2a", 0, 0, 0], ["Ti", "2a", 0.2161, 0, 0.728], ["Ti", "2a", 0.5937, 0, 0.725], ["Nb", "2a", 0.1106, 0, 0.3647], ["Nb", "2a", 0.1772, 0, 0.9891], ["Nb", "2a", 0.2931, 0, 0.3643], ["Nb", "2a", 0.3684, 0, 0.9897], ["Nb", "2a", 0.4126, 0, 0.7351], ["Nb", "2a", 0.4772, 0, 0.3646], ["O", "2a", 0.0013, 0, 0.3614], ["O", "2a", 0.0431, 0, 0.1683], ["O", "2a", 0.0839, 0, 0.9817], ["O", "2a", 0.1198, 0, 0.7646], ["O", "2a", 0.1669, 0, 0.5494], ["O", "2a", 0.193, 0, 0.3443], ["O", "2a", 0.2432, 0, 0.163], ["O", "2a", 0.2675, 0, 0.9433], ["O", "2a", 0.3165, 0, 0.7797], ["O", "2a", 0.3437, 0, 0.5578], ["O", "2a", 0.3922, 0, 0.3744], ["O", "2a", 0.4184, 0, 0.17], ["O", "2a", 0.4667, 0, 0.9569], ["O", "2a", 0.5035, 0, 0.7405], ["O", "2a", 0.5424, 0, 0.5525], ["O", "2a", 0.5832, 0, 0.3574], ["O", "2a", 0.6654, 0, 0.9398], ["O", "2a", 0.6946, 0, 0.7358], ["O", "2a", 0.7924, 0, 0.356], ["O", "2a", 0.8907, 0, 0.9834], ["O", "2a", 0.9214, 0, 0.7829]], "relaxed_in": "r²SCAN", "starting_structure": "a calculated one from the Materials Project"}, "values": {"filled_shells": {"Ti 3d": {"electrons_per_atom": 1.9, "centre_eV": -3.02, "lower_mark_eV": -4.7, "upper_mark_eV": -1.3}, "Nb 4d": {"electrons_per_atom": 2.5, "centre_eV": -3.83, "lower_mark_eV": -5.3, "upper_mark_eV": -1.9}, "O 2p": {"electrons_per_atom": 4.8, "centre_eV": -2.45, "lower_mark_eV": -4.7, "upper_mark_eV": -0.7}}, "shares_within_0.3_eV_of_the_valence_band_top_percent": {"O 2p": 97, "Ti 3d": 1, "Nb 4d": 1, "the rest": 1}, "shares_within_0.3_eV_of_the_conduction_band_bottom_percent": {"Nb 4d": 60, "Ti 3d": 34, "O 2p": 6, "the rest": 1}, "shares_of_the_highest_filled_state_percent": {"O 2p": 97, "Ti 3d": 1, "Nb 4d": 1, "the rest": 1}, "shares_of_the_lowest_empty_state_percent": {"Nb 4d": 57, "Ti 3d": 39, "O 2p": 3}}, "ground_state": {"method": "r²SCAN", "program": "our DFT code", "energy_above_hull_meV_per_atom": 9, "magnetic_order": "none"}, "run_times": {"this_property": ["Our DFT code, r²SCAN single point with density of states (30 atoms, 7×7×7 k-mesh, 15×15×15 k-mesh for the density of states): 9.2 min on 16 vCPUs (AMD EPYC)."]}}